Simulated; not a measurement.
{"formula": "IrAsS4", "space_group": "C2/m", "property": "one free layer's structure and bands, and the energy to peel it off the crystal", "method": {"name": "r²SCAN+rVV10, with HSE06 for the gap that is marked so", "program": "dft", "known_error": "In our tests its exfoliation energies lay within the wide scatter of measurements for three crystals and 35% under the one measurement for a fourth, the gaps of 11 monolayers were on average a fifth narrower than tunnelling spectra give on a substrate (which itself narrows them), and the ionisation energies of three dichalcogenides were within 0.15 eV of the usual values on a substrate, so that with the narrow gaps their affinities came out 0.4 to 0.6 eV too large, while wide-gap BN's ionisation energy was 1.5 eV too small. Those tests were all without HSE06."}, "notes": ["X lies along the layer's a, and Y along its b.", "The layer's other figures leave out spin–orbit coupling.", "The shortest contact between the crystal's layers is S–S.", "The layer was relaxed with about 14 Å of vacuum between its images, keeping its symmetry, and wasn't tested for distortions or unstable vibrations. Its cell is converged to about 0.3% by its stress, with any steps made between relaxations in fixed cells.", "The space group and the ground state are the bulk crystal's, as are the sizes of the errors in the later notes, though their warnings about the method hold for the layer too."], "caution": "Some of these results are doubtful; see the notes after them.", "values": {"exfoliation_energy_meV_per_Å2": 20.4, "exfoliation_energy_meV_per_atom": 71, "layer_band_gap_eV": 0.9, "layer_gap_is_direct": false, "layer_least_direct_gap_eV": 1.47, "layer_valence_top_at": "Γ", "layer_conduction_bottom_at": "Y", "layer_band_gap_hse06_eV": 1.37, "layer_band_gap_with_spin_orbit_eV": 0.91, "layer_ionisation_energy_eV": 6.17, "layer_electron_affinity_eV": 5.28, "layer_magnetic_order": "none", "layer_thickness_between_outermost_nuclei_Å": 2.68, "layer_strain_when_freed_percent": {"least": -0.4, "greatest": -0.1}, "layer_spacing_in_the_crystal_Å": 5.52, "shortest_contact_between_layers_Å": 3.49}, "structure": {"free_layer": {"layer_group_in_its_standard_setting": "p2/m11", "cell": {"a": 3.481, "b": 5.974, "gamma": 90.0}, "columns": ["element", "x", "y", "height_Å"], "atoms": [["Ir", 0.0, 0.0, 0.0], ["As", 0.5, 0.5, 0.0], ["S", 0.0, 0.3232, -1.341], ["S", 0.5, 0.8344, -1.244], ["S", 0.5, 0.1656, 1.244], ["S", 0.0, 0.6768, 1.341]], "relaxed_in": "r²SCAN+rVV10"}, "bulk_crystal": {"cell": {"a": 12.405, "b": 3.495, "c": 5.981, "beta": 117.17}, "sites": [["Ir", "2a", 0, 0, 0], ["As", "2d", 0, 0.5, 0.5], ["S", "4i", 0.1213, 0, 0.7916], ["S", "4i", 0.3877, 0, 0.7281]], "relaxed_in": "r²SCAN+rVV10", "starting_structure": "a calculated one from the Alexandria database"}}, "ground_state": {"method": "r²SCAN+rVV10", "program": "dft", "energy_above_hull_meV_per_atom": 9, "magnetic_order": "none"}, "notes_on_the_results": {"notes": ["Where the edges lie is less sure than the gap, since other valleys may come close.", "In HSE06, by the DFT code, at the same positions and without spin–orbit coupling, the layer's gap is 1.37 eV, indirect by 0.53 eV. The crystal's gap in HSE06 is 0.92 eV.", "In the DFT code's r²SCAN+rVV10, the layer's gap is 0.91 eV with spin–orbit coupling and 0.90 eV without.", "The remaining notes are on the crystal's structure and ground state.", "In r²SCAN+rVV10, a gap as narrow as this crystal's is often half the real one, or less."]}, "run_times": {"this_property": ["r²SCAN+rVV10 single point, 12 runs (6 atoms): from 8 s (30 k-points) to 28 s (378 k-points) on 4 vCPUs (AMD EPYC), summing to 3.5 min.", "r²SCAN+rVV10 single point (6 atoms, 378 k-points): 7 s on 16 vCPUs (AMD EPYC).", "r²SCAN+rVV10 relaxation in a fixed cell, 4 runs (6 atoms, 54 k-points, cell with vacuum, 4 steps): 6 to 11 s each on 16 vCPUs (AMD EPYC), summing to 33 s.", "r²SCAN+rVV10 single point with band energies, 2 runs (6 atoms, 54 k-points, bands at 114 k-points, cell with vacuum): 8 to 14 s each on 16 vCPUs (AMD EPYC).", "r²SCAN+rVV10 single point with band energies, 4 runs (6 atoms, 54 k-points, cell with vacuum): from 13 s (bands at 20 k-points) to 20 s (bands at 50 k-points) on 4 vCPUs (AMD EPYC), summing to 65 s.", "HSE06 single point with band energies (6 atoms, 70 k-points, bands at 9 k-points): 22 s on 32 vCPUs (AMD EPYC).", "HSE06 single point with band energies (6 atoms, 135 k-points, bands at 9 k-points): 20 s on 16 vCPUs (AMD EPYC).", "HSE06 single point (6 atoms, 70 k-points): 1.7 min on 32 vCPUs (AMD EPYC).", "HSE06 single point (6 atoms, 135 k-points): 34 s on 16 vCPUs (AMD EPYC).", "r²SCAN+rVV10+SOC single point with band energies (6 atoms, 30 k-points, bands at 13 k-points): 14 s on 16 vCPUs (AMD EPYC).", "Together these used 2.0 vCPU-hours."]}}